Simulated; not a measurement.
{"formula": "Rb2U2O7", "space_group": "P2_1/c", "property": "Seebeck coefficient against doping and temperature", "of": {"carriers": "holes"}, "method": {"name": "Boltzmann equation at a constant relaxation time, on HSE06's bands with spin–orbit coupling, as our own script fitted them to its levels and r²SCAN's", "program": "The DFT code and BoltzTraP2 26.3.1", "known_error": "In our only tests with gaps over 1 eV in r²SCAN, on three oxides and TiCoSb, whose gaps reach 2.2 eV, it fell short of all 14 measured coefficients, typically by a third."}, "notes": ["BoltzTraP2 interpolated the bands from 155 k-points that symmetry leaves distinct, and misses further points near the edges by about 2 meV.", "Each mass is that of one parabolic band with as many holes and the same conductivity or Seebeck coefficient.", "The values without an axis are for grains of all orientations side by side. In so low a symmetry the axes are the conductivity's principal ones, which are found anew at each doping and temperature.", "While one sign of carrier conducts, the coefficient depends on how the relaxation time changes with energy, and not on its length. The second set of values has scattering in proportion to the density of states, which in doped crystals missed measurements by more, nearly always falling short, and sometimes had the wrong sign.", "The highest power factor is sought among the dopings of 10¹⁷ to 10²¹ per cm³ that give the coefficient the carriers' own sign, and leave the Fermi level within 0.5 eV of the gap.", "Doping only moves the Fermi level in the static crystal's bands, which is crude at 10²¹ per cm³. Phonon drag and polarons are left out, and whether the crystal can be so doped or so heated isn't calculated.", "The remaining notes are on the crystal's structure and ground state.", "A real form can lie above another if it is made at high pressure or temperature. DFT can also misrank two forms, as r²SCAN puts rutile above anatase, and hcp Co above bcc.", "Where empty 5f levels set the gap, that in r²SCAN can be far narrower than a hybrid functional's, and we haven't tested it against measurement.", "With spin–orbit coupling a gap in r²SCAN is usually too narrow, so it needn't be nearer the real one than the gap without."], "structure": {"cell": {"a": 7.382, "b": 8.045, "c": 6.99, "beta": 108.72}, "sites": [["Rb", "4e", 0.4932, 0.1195, 0.2268], ["U", "4e", 0.0067, 0.6217, 0.7776], ["O", "2a", 0, 0, 0], ["O", "4e", 0.0153, 0.6387, 0.1092], ["O", "4e", 0.2587, 0.1371, 0.8087], ["O", "4e", 0.2729, 0.6193, 0.8665]], "relaxed_in": "r²SCAN", "starting_structure": "a measured one from the Crystallography Open Database"}, "values": {"net_doping_per_cm3": [1e+18, 1e+19, 1e+20, 1e+21], "seebeck_coefficient_microvolt_per_K": {"300 K": [657, 459, 265, 96], "600 K": [736, 537, 340, 150], "900 K": [771, 572, 374, 178]}, "seebeck_coefficient_with_scattering_by_density_of_states_microvolt_per_K": {"300 K": [600, 402, 211, 55], "600 K": [688, 490, 294, 112], "900 K": [735, 537, 339, 148]}, "seebeck_coefficient_by_axis_microvolt_per_K": {"best conducting": {"300 K": [668, 470, 276, 111], "600 K": [745, 546, 348, 154], "900 K": [775, 577, 378, 179]}, "second": {"300 K": [638, 440, 244, 60], "600 K": [695, 496, 298, 187], "900 K": [803, 605, 407, 210]}, "third": {"300 K": [669, 471, 276, 110], "600 K": [767, 569, 372, 97], "900 K": [723, 525, 326, 123]}}, "conductivity_over_relaxation_time_1e18_per_ohm_m_s": {"300 K": [0.0071, 0.071, 0.7, 5.9], "600 K": [0.0056, 0.056, 0.55, 4.8], "900 K": [0.0045, 0.045, 0.44, 4.0]}, "conductivity_over_relaxation_time_by_axis_1e18_per_ohm_m_s": {"best conducting": {"300 K": [0.0092, 0.091, 0.91, 8.5], "600 K": [0.0079, 0.079, 0.78, 7.2], "900 K": [0.0065, 0.065, 0.65, 5.9]}, "second": {"300 K": [0.0078, 0.078, 0.75, 5.2], "600 K": [0.0048, 0.048, 0.47, 3.9], "900 K": [0.0038, 0.038, 0.38, 3.7]}, "third": {"300 K": [0.0044, 0.044, 0.43, 3.9], "600 K": [0.004, 0.04, 0.4, 3.4], "900 K": [0.0031, 0.031, 0.3, 2.4]}}, "fermi_level_below_the_valence_band_top_eV": {"300 K": [-0.14, -0.08, -0.01, 0.08], "600 K": [-0.33, -0.21, -0.09, 0.05], "900 K": [-0.54, -0.37, -0.18, 0.01]}, "conductivity_mass_in_electron_masses": {"300 K": [4.0, 4.0, 4.0, 4.8], "600 K": [5.0, 5.0, 5.1, 5.8], "900 K": [6.3, 6.3, 6.4, 7.1]}, "seebeck_mass_in_electron_masses": {"300 K": [3.6, 3.6, 3.6, 3.4], "600 K": [3.3, 3.3, 3.2, 3.0], "900 K": [2.9, 2.9, 2.8, 2.6]}, "highest_power_factor_over_relaxation_time_1e10_W_per_m_K2_s": {"300 K": 6.4, "600 K": 11, "900 K": 13}, "doping_at_that_power_factor_per_cm3": {"300 K": 4e+20, "600 K": 7e+20, "900 K": 9e+20}, "seebeck_coefficient_at_that_power_factor_microvolt_per_K": {"300 K": 157, "600 K": 177, "900 K": 191}, "gap_of_these_bands_eV": 3.14}, "ground_state": {"method": "r²SCAN", "program": "dft", "energy_above_hull_meV_per_atom": 12, "magnetic_order": "none"}, "notes_on_the_results": {"notes": ["The bands are r²SCAN's, corrected by a fit to HSE06's own levels at 48 k-points. Near the edges the fit misses a point that is left out of it by about 13 meV, on average.", "The bands have a gap of 3.14 eV, against a gap of 1.59 eV in r²SCAN with spin–orbit coupling. HSE06 places f bands only roughly, so these results would be unreliable if the narrow f bands of U lay near a band edge, which this calculation doesn't tell.", "Within 0.3 eV of their top, the valence bands have maxima at Γ (one valley). Near the conduction band's bottom the fit misses one of HSE06's own levels by 76 meV.", "The remaining notes are on the crystal's structure and ground state.", "The crystal lies 12 meV per atom above another structure of this formula, one built by analogy with a form of Ba₂U₂O₇, in space group Imma."]}, "run_times": {"this_property": ["r²SCAN+SOC single point with band energies, 4 runs (22 atoms, 24 k-points): from 23 s (bands at 6 k-points) to 2.2 min (bands at 68 k-points) on 16 vCPUs, summing to 5.0 min.", "Gaussian-process model of a hybrid's correction to the bands, 4 runs: 1 to 4 s each on 4 vCPUs (Intel Xeon), summing to 9 s.", "HSE06+SOC single point with band energies, 3 runs (22 atoms, 8 k-points, light settings): from 21 min (bands at 12 k-points) to 35 min (bands at 18 k-points) on 32 vCPUs, summing to 80 min.", "BoltzTraP2, band interpolation and Boltzmann transport (22 atoms, 18 bands, 155 irreducible k-points): 4 s on 4 vCPUs (Intel Xeon).", "BoltzTraP2, band interpolation and search for valleys (22 atoms, 18 bands, 155 irreducible k-points): 2 s on 4 vCPUs (Intel Xeon).", "Together these used 44 vCPU-hours."]}}